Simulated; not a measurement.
{"formula": "Ca8RuIn2", "space_group": "C2/m", "property": "orbital make-up of the electronic states", "method": {"name": "r²SCAN, with Löwdin's projections of the states", "program": "our DFT code", "known_error": "In our tests on 61 crystals, our DFT code and VASP agreed within 0.05 eV on a centre and 1 point on a share nine times in ten, but another choice of orbitals often changes a share by 10 to 60% of itself, and typically moves a centre by 0.1 eV, or by 0.3 for an early metal's d and 0.7 for a metal's p."}, "notes": ["Our DFT code projects the states on free atoms' orbitals, made orthogonal by Löwdin's method, and our own script averages over energy, so counts and shares are approximate.", "The remaining notes are on the crystal's structure and ground state.", "r²SCAN can give a metal moments that are too large, or that the real one lacks, and can choose the wrong order."], "caution": "Some of these results are doubtful; see the notes after them.", "structure": {"cell": {"a": 18.412, "b": 5.499, "c": 7.234, "beta": 110.47}, "sites": [["Ca", "4i", 0.0964, 0, 0.4084], ["Ca", "4i", 0.1483, 0, 0.9425], ["Ca", "4i", 0.2958, 0, 0.7226], ["Ca", "4i", 0.4814, 0, 0.2087], ["Ru", "2a", 0, 0, 0], ["In", "4i", 0.3214, 0, 0.3035]], "relaxed_in": "r²SCAN", "starting_structure": "a calculated one from the Alexandria database"}, "values": {"filled_shells": null, "shares_at_the_fermi_level_percent": null}, "ground_state": {"method": "r²SCAN", "program": "our DFT code", "energy_above_hull_meV_per_atom": 67, "magnetic_order": "antiferromagnetic"}, "notes_on_the_results": {"notes": ["A run for this analysis departs from the ground state's: a moment differs by 0.59 μB. So one of the two isn't converged, or they are in different states. For that reason its figures, which follow, don't count as the crystal's values. Filled states per atom, of the shells that this analysis covers, with their centre, and in brackets their mean energies around the 10% and the 90% mark: Ru 4d, 8.4 electrons at −1.06 eV (−1.46 to −0.69); In 5s, 1.7 electrons at −5.19 eV (−5.83 to −2.56); In 5p, 3.8 electrons at −1.10 eV (−2.34 to −0.29). Energies are from the Fermi level, and states are counted down to −12 eV, or −17 for In 5s and In 5p. A shell may have gaps between its marks, and a little weight in a distant band can pull either one far out.", "A run for this analysis departs from the ground state's: a moment differs by 0.59 μB. So one of the two isn't converged, or they are in different states. For that reason its figures, which follow, don't count as the crystal's values. States at the Fermi level, per eV and per atom of each element: Ca 3d 0.374, Ru 4d 0.230, In 5s 0.018 and In 5p 0.526. So the states there are 53% Ca 3d, 4% Ru 4d, 1% In 5s, 19% In 5p and 23% in other orbitals. The d shell of Ca is wide enough to take in part of its neighbours' states, so its share can be too high. All the states, of both spins, per eV and atom: 0.512 at the Fermi level. Below it they average 0.542 over 0.3 eV and 1.102 over 1.5 eV, and above it 0.814 and 0.685. Within 1.5 eV of the Fermi level, and averaged over about 0.1 eV, that density is highest (1.63) at −1.05 eV, and stays above half of that from −1.53 to −0.38 eV, which reaches beyond those 1.5 eV. It is lowest (0.28) at +0.55 eV.", "The remaining notes are on the crystal's structure and ground state.", "In its magnetic order, a distortion strains the crystal by up to 0.3%, which is averaged out in the structure that is given.", "The ground state leaves out spin–orbit coupling, which is strong on Ru, and can change or remove the moments, and with them the order and any gap."]}, "run_times": {"this_property": ["Our DFT code, r²SCAN single point with density of states, 8 runs (22 atoms, 576-point k-mesh for the density of states, spin-polarised): from 9.2 min (80 k-points) to 66 min (294 k-points) on 16 vCPUs (Intel Xeon), summing to 3.7 h.", "Of these, the runs added for the analysis of the shells (methods run: r²SCAN) used 37 vCPU-hours.", "Of these, the runs added for the analysis of the Fermi level (methods run: r²SCAN) used 23 vCPU-hours.", "A calculation may also rest on runs that weren't added for it."]}}